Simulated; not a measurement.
{"material": "NiAl(110) on Ni₂Si(100) (Co₂Si structure)", "family": "metal films on silicides and a germanide", "design": {"metal": "NiAl(110)", "substrate": "Ni2Si(100)"}, "interface": "NiAl(110) on Ni₂Si(100) (Co₂Si structure)", "metal_structure": "caesium chloride", "model": "A clean film on a clean face, at 0 K. It is strained to a common cell with at least six of its atoms to a layer, and never to a smaller one or a multiple of that, even where the two lattices match, so it usually meets the face at many different sites. The work of adhesion is the work to part them, or twice the metal's surface energy if that is less. The contact angle follows from it by the Young–Dupré equation.", "method": "r²SCAN+rVV10 with PAW at 450 eV, in the DFT code. The learned potential PET-MAD searched for the face's reconstruction and the film's placing, and DFT relaxed the lowest that it found, with the ceramic's lower half held and the film's outer layers rigid. There is no dipole correction. Each material's crystal and surface energy, and an insulator's band edges, were calculated once beforehand, and aren't among this design's timed runs.", "check_against_measurements": {"summary": "No measurement of wetting was found for these crystals, so the values are unchecked. On insulating oxides and halides, the same method's changes were 0.73 J/m² off, against 0.84 for predicting none.", "properties": {}}, "warnings": ["The film is perfectly ordered, and none of its elements is let gather at a face. Its contact angle is only formal."], "work_of_adhesion_J_per_m2": 3.31, "work_to_part_J_per_m2": 3.31, "work_to_part_before_sides_relax_J_per_m2": 3.99, "work_to_part_by_PET_MAD_J_per_m2": 2.75, "given_back_as_sides_relax_J_per_m2": {"film": 0.47, "ceramic": 0.21}, "contact_angle_degrees": 49, "metal_surface_energy_J_per_m2": 2.0, "ceramic_surface_energy_mean_of_both_faces_J_per_m2": 2.29, "first_layer_above_highest_ceramic_atom_angstrom": 1.67, "first_layer_to_nearest_ceramic_atom": {"Al–Ni": {"least_angstrom": 2.25, "mean_angstrom": 2.4, "film_atoms": 9, "film_atoms_near_the_least": 8, "near_means_within_angstrom": 0.35}, "Al–Si": {"least_angstrom": 2.58, "mean_angstrom": 2.69, "film_atoms": 9, "film_atoms_near_the_least": 9, "near_means_within_angstrom": 0.35}, "Ni–Ni": {"least_angstrom": 2.32, "mean_angstrom": 2.45, "film_atoms": 9, "film_atoms_near_the_least": 9, "near_means_within_angstrom": 0.35}, "Ni–Si": {"least_angstrom": 2.36, "mean_angstrom": 2.51, "film_atoms": 9, "film_atoms_near_the_least": 8, "near_means_within_angstrom": 0.35}}, "in_the_top_angstrom_of_a_cell_of_the_bare_face": "2 Ni and 2 Si", "area_angstrom2": 103.4, "film_principal_strains": [-0.0003, -0.005], "angle_as_laid_between_film_shortest_in_plane_bond_and_face_shortest_repeat_degrees": 0.0, "k_mesh": [4, 2, 1], "crystals": ["Ni₂Si is indexed in Pnma, with a = 4.908 Å, b = 3.693 Å, c = 6.997 Å, as DFT relaxed it. It started from the Crystallography Open Database's entry 2310985, which PET-MAD relaxed first.", "NiAl is indexed in Pm-3m, with a = 2.857 Å, as DFT relaxed it. It started from the Crystallography Open Database's entry 9008802, which PET-MAD relaxed first."], "structure_relaxed_by_PET_MAD": {"cell_angstrom": [[0.0, 6.997, 0.0], [-14.773, 0.0, 0.0], [0.0, 0.0, 27.794]], "elements": ["Ni", "Ni", "Ni", "Ni", "Ni", "Ni", "Ni", "Ni", "Si", "Si", "Si", "Si", "Si", "Si", "Si", "Si", "Ni", "Ni", "Ni", "Ni", "Ni", "Ni", "Ni", "Ni", "Ni", "Ni", "Ni", "Ni", "Ni", "Ni", "Ni", "Ni", "Si", "Si", "Si", "Si", "Si", "Si", "Si", "Si", "Ni", "Ni", "Ni", "Ni", "Ni", "Ni", "Ni", "Ni", "Ni", "Ni", "Ni", "Ni", "Ni", "Ni", "Ni", "Ni", "Si", "Si", "Si", "Si", "Si", "Si", "Si", "Si", "Ni", "Ni", "Ni", "Ni", "Ni", "Ni", "Ni", "Ni", "Ni", "Ni", "Ni", "Ni", "Ni", "Ni", "Ni", "Ni", "Si", "Si", "Si", "Si", "Si", "Si", "Si", "Si", "Ni", "Ni", "Ni", "Ni", "Ni", "Ni", "Ni", "Ni", "Al", "Al", "Al", "Al", "Al", "Al", "Al", "Al", "Al", "Ni", "Ni", "Ni", "Ni", "Ni", "Ni", "Ni", "Ni", "Ni", "Al", "Al", "Al", "Al", "Al", "Al", "Al", "Al", "Al", "Ni", "Ni", "Ni", "Ni", "Ni", "Ni", "Ni", "Ni", "Ni", "Al", "Al", "Al", "Al", "Al", "Al", "Al", "Al", "Al", "Ni", "Ni", "Ni", "Ni", "Ni", "Ni", "Ni", "Ni", "Ni", "Al", "Al", "Al", "Al", "Al", "Al", "Al", "Al", "Al", "Ni", "Ni", "Ni", "Ni", "Ni", "Ni", "Ni", "Ni", "Ni"], "positions_angstrom": [[-10.159, 2.156, 5.5], [-6.466, 2.156, 5.5], [-2.773, 2.156, 5.5], [-13.852, 2.156, 5.5], [-10.159, 6.636, 6.156], [-6.466, 6.636, 6.156], [-2.772, 6.636, 6.156], [-13.852, 6.636, 6.156], [-10.159, 4.346, 6.143], [-6.465, 4.346, 6.143], [-2.772, 4.346, 6.143], [-13.852, 4.346, 6.143], [-8.312, 0.926, 6.118], [-4.619, 0.926, 6.118], [-0.926, 0.926, 6.118], [-12.006, 0.926, 6.118], [-8.312, 3.131, 6.807], [-4.619, 3.131, 6.807], [-0.926, 3.131, 6.807], [-12.005, 3.131, 6.807], [-8.312, 5.539, 7.31], [-4.619, 5.539, 7.31], [-0.926, 5.539, 7.31], [-12.005, 5.539, 7.31], [-10.158, 1.484, 7.817], [-6.465, 1.484, 7.817], [-2.772, 1.484, 7.817], [-13.851, 1.484, 7.817], [-10.157, 3.96, 8.434], [-6.464, 3.96, 8.434], [-2.771, 3.96, 8.434], [-13.851, 3.96, 8.434], [-10.159, 6.26, 8.528], [-6.465, 6.26, 8.528], [-2.772, 6.26, 8.528], [-13.852, 6.26, 8.528], [-8.31, 2.696, 9.004], [-4.617, 2.696, 9.004], [-0.924, 2.696, 9.004], [-12.004, 2.696, 9.004], [-8.312, 0.438, 9.233], [-4.618, 0.438, 9.233], [-0.925, 0.438, 9.233], [-12.005, 0.438, 9.233], [-8.31, 4.945, 9.813], [-4.616, 4.945, 9.813], [-0.923, 4.945, 9.813], [-12.003, 4.945, 9.813], [-10.168, 2.045, 10.3], [-6.482, 2.026, 10.291], [-2.768, 1.975, 10.263], [-13.831, 2.051, 10.305], [-10.16, 6.542, 10.848], [-6.478, 6.563, 10.766], [-2.764, 6.505, 10.864], [-13.835, 6.561, 10.757], [-10.165, 4.27, 11.077], [-6.479, 4.27, 11.042], [-2.763, 4.214, 10.913], [-13.831, 4.268, 11.123], [-8.302, 0.762, 11.528], [-4.633, 0.74, 11.507], [-0.895, 0.74, 11.503], [-12.019, 0.771, 11.528], [-8.296, 3.03, 11.752], [-4.639, 3.021, 11.652], [-0.907, 3.017, 11.705], [-12.018, 3.028, 11.83], [-8.225, 5.548, 12.215], [-4.776, 5.544, 12.22], [-0.741, 5.552, 12.249], [-12.109, 5.569, 12.226], [-10.158, 1.367, 12.763], [-6.452, 1.331, 12.815], [-2.754, 1.386, 12.697], [-13.879, 1.314, 12.833], [-10.118, 3.742, 13.288], [-6.418, 3.847, 13.339], [-2.795, 3.799, 13.09], [-13.916, 3.752, 13.449], [-10.149, 6.084, 13.496], [-6.364, 6.095, 13.978], [-2.767, 6.118, 13.278], [-13.911, 5.976, 14.01], [-8.215, 2.602, 14.097], [-4.553, 2.621, 13.987], [-1.101, 2.529, 14.037], [-12.026, 2.553, 14.175], [-8.33, 0.32, 14.164], [-4.488, 0.363, 14.163], [-0.996, 0.281, 14.208], [-12.014, 0.291, 14.149], [-8.369, 4.881, 14.488], [-4.37, 4.884, 14.493], [-1.21, 4.814, 14.504], [-11.889, 4.826, 14.471], [-2.605, 6.111, 16.024], [-4.119, 8.418, 16.288], [-7.52, 6.123, 16.306], [-5.776, 10.799, 16.125], [-9.043, 8.353, 16.256], [-12.39, 6.092, 16.322], [-10.554, 10.749, 16.113], [-13.974, 8.317, 15.855], [-0.779, 10.677, 16.405], [-0.064, 6.055, 16.311], [-1.622, 8.416, 16.3], [-5.11, 6.195, 16.333], [-3.187, 10.635, 16.174], [-6.496, 8.492, 15.482], [-10.015, 6.184, 15.917], [-8.158, 10.552, 16.388], [-11.549, 8.464, 16.291], [-13.131, 10.634, 16.25], [-0.865, 7.23, 18.26], [-2.48, 9.566, 18.264], [-5.812, 7.273, 18.26], [-4.129, 11.897, 18.183], [-7.371, 9.503, 18.267], [-10.709, 7.205, 18.222], [-9.077, 11.891, 18.214], [-12.324, 9.56, 18.265], [-13.973, 11.881, 18.273], [-1.695, 11.931, 18.269], [-3.316, 7.211, 18.227], [-6.598, 11.892, 18.215], [-4.935, 9.599, 18.277], [-8.28, 7.197, 18.35], [-11.505, 11.877, 18.264], [-9.874, 9.552, 18.206], [-13.2, 7.235, 18.228], [0.04, 9.513, 18.254], [-2.49, 6.059, 20.274], [-4.131, 8.391, 20.274], [-7.414, 6.059, 20.274], [-5.773, 10.723, 20.274], [-9.056, 8.391, 20.274], [-12.338, 6.059, 20.274], [-10.697, 10.723, 20.274], [-13.98, 8.391, 20.274], [-0.848, 10.723, 20.274], [-0.028, 6.059, 20.274], [-1.669, 8.391, 20.274], [-4.952, 6.059, 20.274], [-3.311, 10.724, 20.274], [-6.594, 8.391, 20.274], [-9.876, 6.059, 20.274], [-8.235, 10.724, 20.274], [-11.518, 8.391, 20.274], [-13.159, 10.724, 20.274], [-0.848, 7.225, 22.294], [-2.49, 9.557, 22.294], [-5.773, 7.225, 22.294], [-4.131, 11.89, 22.294], [-7.414, 9.557, 22.294], [-10.697, 7.225, 22.294], [-9.056, 11.89, 22.294], [-12.338, 9.557, 22.294], [-13.98, 11.89, 22.294], [-1.669, 11.89, 22.294], [-3.311, 7.225, 22.294], [-6.594, 11.89, 22.294], [-4.952, 9.557, 22.294], [-8.235, 7.225, 22.294], [-11.518, 11.89, 22.294], [-9.876, 9.557, 22.294], [-13.159, 7.225, 22.294], [-0.028, 9.557, 22.294]]}, "structure_relaxed_by_DFT": {"cell_angstrom": [[0.0, 6.997, 0.0], [-14.773, 0.0, 0.0], [0.0, 0.0, 27.794]], "elements": ["Ni", "Ni", "Ni", "Ni", "Ni", "Ni", "Ni", "Ni", "Si", "Si", "Si", "Si", "Si", "Si", "Si", "Si", "Ni", "Ni", "Ni", "Ni", "Ni", "Ni", "Ni", "Ni", "Ni", "Ni", "Ni", "Ni", "Ni", "Ni", "Ni", "Ni", "Si", "Si", "Si", "Si", "Si", "Si", "Si", "Si", "Ni", "Ni", "Ni", "Ni", "Ni", "Ni", "Ni", "Ni", "Ni", "Ni", "Ni", "Ni", "Ni", "Ni", "Ni", "Ni", "Si", "Si", "Si", "Si", "Si", "Si", "Si", "Si", "Ni", "Ni", "Ni", "Ni", "Ni", "Ni", "Ni", "Ni", "Ni", "Ni", "Ni", "Ni", "Ni", "Ni", "Ni", "Ni", "Si", "Si", "Si", "Si", "Si", "Si", "Si", "Si", "Ni", "Ni", "Ni", "Ni", "Ni", "Ni", "Ni", "Ni", "Al", "Al", "Al", "Al", "Al", "Al", "Al", "Al", "Al", "Ni", "Ni", "Ni", "Ni", "Ni", "Ni", "Ni", "Ni", "Ni", "Al", "Al", "Al", "Al", "Al", "Al", "Al", "Al", "Al", "Ni", "Ni", "Ni", "Ni", "Ni", "Ni", "Ni", "Ni", "Ni", "Al", "Al", "Al", "Al", "Al", "Al", "Al", "Al", "Al", "Ni", "Ni", "Ni", "Ni", "Ni", "Ni", "Ni", "Ni", "Ni", "Al", "Al", "Al", "Al", "Al", "Al", "Al", "Al", "Al", "Ni", "Ni", "Ni", "Ni", "Ni", "Ni", "Ni", "Ni", "Ni"], "positions_angstrom": [[-10.159, 2.156, 5.5], [-6.466, 2.156, 5.5], [-2.773, 2.156, 5.5], [-13.852, 2.156, 5.5], [-10.159, 6.636, 6.156], [-6.466, 6.636, 6.156], [-2.772, 6.636, 6.156], [-13.852, 6.636, 6.156], [-10.159, 4.346, 6.143], [-6.465, 4.346, 6.143], [-2.772, 4.346, 6.143], [-13.852, 4.346, 6.143], [-8.312, 0.926, 6.118], [-4.619, 0.926, 6.118], [-0.926, 0.926, 6.118], [-12.006, 0.926, 6.118], [-8.312, 3.131, 6.807], [-4.619, 3.131, 6.807], [-0.926, 3.131, 6.807], [-12.005, 3.131, 6.807], [-8.312, 5.539, 7.31], [-4.619, 5.539, 7.31], [-0.926, 5.539, 7.31], [-12.005, 5.539, 7.31], [-10.158, 1.484, 7.817], [-6.465, 1.484, 7.817], [-2.772, 1.484, 7.817], [-13.851, 1.484, 7.817], [-10.157, 3.96, 8.434], [-6.464, 3.96, 8.434], [-2.771, 3.96, 8.434], [-13.851, 3.96, 8.434], [-10.159, 6.26, 8.528], [-6.465, 6.26, 8.528], [-2.772, 6.26, 8.528], [-13.852, 6.26, 8.528], [-8.31, 2.696, 9.004], [-4.617, 2.696, 9.004], [-0.924, 2.696, 9.004], [-12.004, 2.696, 9.004], [-8.312, 0.438, 9.233], [-4.618, 0.438, 9.233], [-0.925, 0.438, 9.233], [-12.005, 0.438, 9.233], [-8.31, 4.945, 9.813], [-4.616, 4.945, 9.813], [-0.923, 4.945, 9.813], [-12.003, 4.945, 9.813], [-10.165, 2.131, 10.311], [-6.48, 2.103, 10.304], [-2.768, 2.054, 10.278], [-13.828, 2.117, 10.322], [-10.159, 6.58, 10.814], [-6.479, 6.599, 10.747], [-2.762, 6.552, 10.845], [-13.837, 6.588, 10.74], [-10.167, 4.332, 11.15], [-6.482, 4.332, 11.092], [-2.764, 4.282, 10.978], [-13.826, 4.324, 11.168], [-8.305, 0.819, 11.481], [-4.635, 0.805, 11.464], [-0.884, 0.799, 11.462], [-12.025, 0.825, 11.478], [-8.295, 3.075, 11.775], [-4.639, 3.075, 11.679], [-0.905, 3.065, 11.719], [-12.016, 3.067, 11.856], [-8.233, 5.624, 12.209], [-4.769, 5.627, 12.216], [-0.754, 5.624, 12.242], [-12.089, 5.648, 12.221], [-10.167, 1.348, 12.739], [-6.455, 1.32, 12.782], [-2.742, 1.378, 12.687], [-13.87, 1.298, 12.826], [-10.111, 3.714, 13.335], [-6.421, 3.87, 13.339], [-2.796, 3.791, 13.135], [-13.926, 3.772, 13.44], [-10.154, 6.06, 13.536], [-6.372, 6.126, 13.995], [-2.772, 6.109, 13.308], [-13.898, 6.006, 14.007], [-8.193, 2.604, 14.09], [-4.577, 2.629, 13.992], [-1.076, 2.533, 14.028], [-12.046, 2.563, 14.178], [-8.343, 0.335, 14.132], [-4.485, 0.387, 14.144], [-1.003, 0.293, 14.194], [-11.994, 0.311, 14.148], [-8.354, 4.886, 14.472], [-4.417, 4.89, 14.471], [-1.181, 4.816, 14.483], [-11.91, 4.828, 14.452], [-2.614, 6.107, 16.005], [-4.136, 8.431, 16.277], [-7.536, 6.135, 16.302], [-5.776, 10.795, 16.125], [-9.05, 8.345, 16.238], [-12.4, 6.1, 16.3], [-10.559, 10.762, 16.097], [-13.98, 8.32, 15.851], [-0.772, 10.678, 16.382], [-0.079, 6.071, 16.288], [-1.644, 8.422, 16.267], [-5.122, 6.213, 16.297], [-3.169, 10.635, 16.112], [-6.509, 8.497, 15.436], [-10.026, 6.189, 15.891], [-8.157, 10.532, 16.349], [-11.545, 8.476, 16.273], [-13.132, 10.626, 16.232], [-0.872, 7.243, 18.229], [-2.478, 9.577, 18.225], [-5.817, 7.276, 18.227], [-4.132, 11.9, 18.134], [-7.37, 9.504, 18.23], [-10.718, 7.199, 18.191], [-9.08, 11.888, 18.181], [-12.319, 9.56, 18.235], [-13.975, 11.888, 18.237], [-1.699, 11.948, 18.227], [-3.324, 7.218, 18.202], [-6.598, 11.896, 18.198], [-4.932, 9.611, 18.252], [-8.293, 7.202, 18.335], [-11.512, 11.866, 18.219], [-9.875, 9.552, 18.183], [-13.209, 7.245, 18.204], [0.052, 9.51, 18.22], [-2.492, 6.062, 20.239], [-4.134, 8.394, 20.239], [-7.417, 6.062, 20.239], [-5.775, 10.726, 20.239], [-9.058, 8.394, 20.239], [-12.341, 6.062, 20.239], [-10.7, 10.726, 20.239], [-13.982, 8.394, 20.239], [-0.851, 10.726, 20.239], [-0.03, 6.062, 20.239], [-1.672, 8.394, 20.239], [-4.955, 6.062, 20.239], [-3.313, 10.727, 20.239], [-6.596, 8.394, 20.239], [-9.879, 6.062, 20.239], [-8.238, 10.727, 20.239], [-11.52, 8.394, 20.239], [-13.162, 10.727, 20.239], [-0.851, 7.228, 22.259], [-2.492, 9.56, 22.259], [-5.775, 7.228, 22.259], [-4.134, 11.893, 22.259], [-7.417, 9.56, 22.259], [-10.7, 7.228, 22.259], [-9.058, 11.893, 22.259], [-12.341, 9.56, 22.259], [-13.982, 11.893, 22.259], [-1.672, 11.893, 22.259], [-3.313, 7.228, 22.259], [-6.596, 11.893, 22.259], [-4.955, 9.56, 22.259], [-8.238, 7.228, 22.259], [-11.52, 11.893, 22.259], [-9.879, 9.56, 22.259], [-13.162, 7.228, 22.259], [-0.03, 9.56, 22.259]]}, "run_times": ["search of a film's placings with PET-MAD (168 atoms): 137 s on 16 vCPUs (AMD EPYC).", "r²SCAN+rVV10 relaxation of a slab, 5 runs (72 to 168 atoms): 99 to 771 s each on 16 vCPUs (AMD EPYC, Intel Xeon)."]}